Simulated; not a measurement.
{"formula": "FeSi4P4", "space_group": "P1", "property": "Bader charges", "method": {"name": "r²SCAN, with Bader's analysis of the density", "program": "our DFT code", "known_error": "In our tests on over 100 crystals, our DFT code's and VASP's mean charges of an element differed by 0.01 e in the median, and by about 0.3 e at most, in perchlorates, where our DFT code's match a calculation with all the electrons."}, "notes": ["Sites are numbered by element in the order of the structure's list, and are given only where an element's atoms differ by 0.05 e or more.", "A Bader charge is not an oxidation state: in a salt it's usually smaller, and in an alloy it also counts how the atoms share the space.", "Our own script averages the atoms' charges, and gives any maximum of the density on a bond between two like atoms of a non-metal or metalloid to those atoms.", "The remaining notes are on the crystal's structure and ground state.", "The gap in r²SCAN is typically 20 to 30% too narrow, by our tests."], "values": {"mean_charges_e": {"Fe": -0.02, "Si": 1.52, "P": -1.52}, "charges_of_unlike_sites_e": {"Si1": 2.07, "Si2": 1.34, "Si3": 1.33, "Si4": 1.36, "P1": -1.46, "P2": -1.43, "P3": -1.42, "P4": -1.76}, "mean_basin_volumes_Å3": {"Fe": 11.9, "Si": 10.5, "P": 22.3}}, "structure": {"cell": {"a": 4.873, "b": 5.545, "c": 6.06, "alpha": 85.34, "beta": 68.37, "gamma": 70.38}, "sites": [["Fe", "1a", 0, 0, 0], ["Si", "1a", 0.2385, 0.3382, 0.4311], ["Si", "1a", 0.3459, 0.5999, 0.8853], ["Si", "1a", 0.681, 0.7771, 0.2165], ["Si", "1a", 0.8474, 0.9715, 0.6973], ["P", "1a", 0.1568, 0.0113, 0.3091], ["P", "1a", 0.3296, 0.2194, 0.7687], ["P", "1a", 0.6341, 0.3998, 0.1177], ["P", "1a", 0.7638, 0.6423, 0.5646]], "relaxed_in": "r²SCAN", "starting_structure": "a calculated one from the Materials Project"}, "ground_state": {"method": "r²SCAN", "program": "our DFT code", "energy_above_hull_meV_per_atom": 0, "magnetic_order": "none"}, "run_times": {"this_property": ["Our DFT code, r²SCAN single point with Bader charges (9 atoms, 280 k-points): 8 s on 16 vCPUs (AMD EPYC)."]}}